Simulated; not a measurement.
{"formula": "NbRh2Pt", "space_group": "P4/mmm", "property": "Bader charges", "method": {"name": "r²SCAN, with Bader's analysis of the density", "program": "our DFT code", "known_error": "In our tests on over 100 crystals, our DFT code's and VASP's mean charges of an element differed by 0.01 e in the median, and by about 0.3 e at most, in perchlorates, where our DFT code's match a calculation with all the electrons."}, "notes": ["A Bader charge is not an oxidation state: in a salt it's usually smaller, and in an alloy it also counts how the atoms share the space.", "Our own script averages the atoms' charges, and gives any maximum of the density on a bond between two like atoms of a non-metal or metalloid to those atoms.", "Electrons between the atoms, as in an electride, count as an atom's unless the density has a maximum there.", "The values leave out spin–orbit coupling."], "values": {"mean_charges_e": {"Nb": 1.58, "Rh": -0.38, "Pt": -0.82}, "mean_basin_volumes_Å3": {"Nb": 11.8, "Rh": 15.0, "Pt": 17.4}}, "structure": {"cell": {"a": 3.931, "c": 3.835}, "sites": [["Nb", "1a", 0, 0, 0], ["Rh", "2e", 0, 0.5, 0.5], ["Pt", "1c", 0.5, 0.5, 0]], "relaxed_in": "r²SCAN", "starting_structure": "a calculated one from the Open Quantum Materials Database"}, "ground_state": {"method": "r²SCAN", "program": "our DFT code", "energy_above_hull_meV_per_atom": 0, "magnetic_order": "none"}, "run_times": {"this_property": ["Our DFT code, r²SCAN single point with Bader charges (4 atoms, 3,528 k-points): 16 s on 4 vCPUs (AMD EPYC)."]}}